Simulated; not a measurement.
{"formula": "BaCaLa2Ir", "space_group": "P4/mmm", "property": "electric field gradients and quadrupole couplings", "method": {"name": "r²SCAN", "program": "dft", "known_error": "These runs use's own PAW data, which differ from the ground state's."}, "notes": ["The gradients are for atoms at rest. Vzz is the tensor's principal value of largest size. A coupling is the size of eQVzz/h, for the isotope's tabulated quadrupole moment Q (Stone, IAEA, INDC(NDS)-0833, 2021).", "Spin–orbit coupling is left out, which can move the gradients at and beside Ir. In our tests it moved some heavy elements' by next to nothing, and Bi's in Bi₂Se₃ by over half."], "caution": "Some of these results are doubtful; see the notes after them.", "structure": {"cell": {"a": 5.672, "c": 6.002}, "sites": [["Ba", "1a", 0, 0, 0], ["Ca", "1c", 0.5, 0.5, 0], ["La", "2e", 0, 0.5, 0.5], ["Ir", "1d", 0.5, 0.5, 0.5]], "relaxed_in": "r²SCAN", "starting_structure": "a calculated one from the Alexandria database"}, "values": {"sites": {"Ba": {"Vzz_1e21_V_per_m2": 1.72, "asymmetry": 0.0, "isotope": "137Ba", "quadrupole_coupling_size_MHz": 9.8, "highest_NQR_line_MHz": 4.9}, "Ca": {"Vzz_1e21_V_per_m2": -6.68, "asymmetry": 0.0, "isotope": "43Ca", "quadrupole_coupling_size_MHz": 6.59, "highest_NQR_line_MHz": 1.41}, "La": {"Vzz_1e21_V_per_m2": -9.3, "asymmetry": 0.43, "isotope": "139La", "quadrupole_coupling_size_MHz": 46.3, "highest_NQR_line_MHz": 9.73}, "Ir": {"Vzz_1e21_V_per_m2": -37.3, "asymmetry": 0.0, "Vzz_axis": "along c (towards a neighbouring Ca)", "isotope": "191Ir", "quadrupole_coupling_size_MHz": 737, "highest_NQR_line_MHz": 368}}}, "ground_state": {"method": "r²SCAN", "program": "dft", "energy_above_hull_meV_per_atom": null, "magnetic_order": null}, "notes_on_the_results": {"notes": ["By Löwdin's projections in the DFT code, Ir's d orbitals hold 8.12 electrons, and dxy + dx²−y² − (dxz + dyz)/2 − dz² is −0.13, with z along the axis of Vzz. These counts move charge from anions to cations, so they compare only between sites with like neighbours, and to about 0.03 electron. A positive imbalance makes Vzz more positive, but uneven p orbitals, which aren't counted, often outweigh it.", "The gradient at Ir is less sure than the known error says.", "At Ba, Ca and La, a coarser mesh of k-points may change the gradient by up to a quarter, or by 0.04 × 10²¹ V/m² where it is small.", "The remaining notes are on the crystal's structure and ground state.", "We don't give the energy above the hull, which is in doubt."]}, "run_times": {"this_property": ["r²SCAN single point with electric field gradients (5 atoms, 2,000 k-points): 41 s on 4 vCPUs (Intel Xeon).", "r²SCAN single point with electric field gradients on a coarser k-mesh as a check (5 atoms, 972 k-points): 37 s on 4 vCPUs (Intel Xeon).", "r²SCAN single point (5 atoms, 432 k-points): 14 s on 4 vCPUs (AMD EPYC).", "Together these used 6.1 vCPU-minutes."]}}